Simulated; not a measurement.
{"formula": "Sn3TeS8", "space_group": "R-3m", "property": "infrared spectrum", "method": {"name": "r²SCAN+rVV10, from the harmonic vibrations at Γ and the Born charges, with the response to a field in r²SCAN", "program": "dft", "known_error": "In our tests of r²SCAN on 200 measured infrared and Raman lines of 41 crystals, half of the frequencies were within 1.6% and nine in ten within 7%, soft ones worst, but no intensity was compared with a measurement."}, "notes": ["By symmetry, the optical modes are 3A1g + 4Eg, seen in Raman spectra alone; 5A2u + 7Eu, seen in infrared spectra alone; and 2A1u + A2g, seen in neither.", "Only a few kinds of bond are examined in naming a mode's motion, so it may also stretch others.", "The lines are at their harmonic, transverse frequencies. Stability away from Γ wasn't calculated. Intensities are areas, averaged over directions and for a mole of the formula as it's written. A relative one has the largest as 100, and is null where symmetry forbids the line. Brackets give the direction of the field that is absorbed. Only the main shares of the kinetic energy are given.", "The values leave out spin–orbit coupling.", "The remaining notes are on the crystal's structure and ground state.", "Without spin–orbit coupling, a narrow gap in r²SCAN+rVV10 of a compound of Sb, Te, Hg or Tl can be too wide as well as too narrow."], "structure": {"cell": {"a": 7.395, "c": 18.018}, "sites": [["Sn", "9d", 0.5, 0, 0.5], ["Te", "3b", 0, 0, 0.5], ["S", "6c", 0, 0, 0.2472], ["S", "18h", 0.1612, 0.8388, 0.0838]], "relaxed_in": "r²SCAN+rVV10", "starting_structure": "a calculated one from the Alexandria database"}, "values": {"infrared_active_lines": 12, "strongest_line_cm-1": 134, "its_intensity_km_per_mol": 3068, "total_intensity_km_per_mol": 6554, "highest_polar_longitudinal_frequency_cm-1": 351, "lines": [{"frequency_cm-1": 68, "symmetry": "Eu (⊥ c)", "relative_intensity": 4, "raman_active": false, "kinetic_energy": "Sn 82%, S 16%"}, {"frequency_cm-1": 69, "symmetry": "A2u (∥ c)", "relative_intensity": 0, "raman_active": false, "kinetic_energy": "Te 64%, Sn 23%"}, {"frequency_cm-1": 91, "symmetry": "Eu (⊥ c)", "relative_intensity": 4, "raman_active": false, "kinetic_energy": "Sn 59%, Te 33%"}, {"frequency_cm-1": 96, "symmetry": "A1u", "relative_intensity": null, "raman_active": false, "kinetic_energy": "Sn 85%"}, {"frequency_cm-1": 134, "symmetry": "Eu (⊥ c)", "relative_intensity": 100, "raman_active": false, "kinetic_energy": "S 66%, Sn 32%"}, {"frequency_cm-1": 148, "symmetry": "A2u (∥ c)", "relative_intensity": 0, "raman_active": false, "kinetic_energy": "Sn 62%, S 37%"}, {"frequency_cm-1": 178, "symmetry": "Eu (⊥ c)", "relative_intensity": 56, "raman_active": false, "kinetic_energy": "S 44%, Te 35%, Sn 21%"}, {"frequency_cm-1": 178, "symmetry": "A2g", "relative_intensity": null, "raman_active": false, "kinetic_energy": "S 100%", "motion": "stretches Sn–S"}, {"frequency_cm-1": 185, "symmetry": "Eg", "relative_intensity": null, "raman_active": true, "kinetic_energy": "S 100%", "motion": "stretches Sn–S"}, {"frequency_cm-1": 220, "symmetry": "Eu (⊥ c)", "relative_intensity": 42, "raman_active": false, "kinetic_energy": "S 77%, Sn 23%", "motion": "stretches Sn–S"}, {"frequency_cm-1": 228, "symmetry": "Eg", "relative_intensity": null, "raman_active": true, "kinetic_energy": "S 100%"}, {"frequency_cm-1": 238, "symmetry": "A1u", "relative_intensity": null, "raman_active": false, "kinetic_energy": "S 85%", "motion": "stretches Sn–S"}, {"frequency_cm-1": 239, "symmetry": "A1g", "relative_intensity": null, "raman_active": true, "kinetic_energy": "S 100%", "motion": "stretches Sn–S"}, {"frequency_cm-1": 248, "symmetry": "A2u (∥ c)", "relative_intensity": 0, "raman_active": false, "kinetic_energy": "S 72%, Sn 23%"}, {"frequency_cm-1": 250, "symmetry": "Eg", "relative_intensity": null, "raman_active": true, "kinetic_energy": "S 100%", "motion": "stretches Te–S"}, {"frequency_cm-1": 270, "symmetry": "Eu (⊥ c)", "relative_intensity": 0, "raman_active": false, "kinetic_energy": "S 85%", "motion": "stretches Sn–S"}, {"frequency_cm-1": 293, "symmetry": "Eg", "relative_intensity": null, "raman_active": true, "kinetic_energy": "S 100%", "motion": "stretches Sn–S"}, {"frequency_cm-1": 300, "symmetry": "A1g", "relative_intensity": null, "raman_active": true, "kinetic_energy": "S 100%", "motion": "stretches Te–S"}, {"frequency_cm-1": 301, "symmetry": "Eu (⊥ c)", "relative_intensity": 0, "raman_active": false, "kinetic_energy": "S 70%, Sn 23%", "motion": "stretches Sn–S"}, {"frequency_cm-1": 306, "symmetry": "A1g", "relative_intensity": null, "raman_active": true, "kinetic_energy": "S 100%", "motion": "stretches Sn–S"}, {"frequency_cm-1": 309, "symmetry": "A2u (∥ c)", "relative_intensity": 0, "raman_active": false, "kinetic_energy": "S 77%, Sn 21%", "motion": "stretches Sn–S"}, {"frequency_cm-1": 339, "symmetry": "A2u (∥ c)", "relative_intensity": 8, "raman_active": false, "kinetic_energy": "S 66%, Sn 23%", "motion": "stretches Sn–S"}]}, "ground_state": {"method": "r²SCAN+rVV10", "program": "dft", "energy_above_hull_meV_per_atom": 34, "magnetic_order": "none"}, "notes_on_the_results": {"notes": ["The Born charges, as means over directions and each element's atoms, are 4.02 for Sn, 4.90 for Te and −2.12 for S. A line's dipole needn't follow from the mean Born charges, since their principal values run from 1.29 to 6.32 for Sn, from 2.10 to 6.30 for Te and from −3.89 to −0.70 for S.", "The remaining notes are on the crystal's structure and ground state.", "The crystal's relaxation began in space group C2/m with 12 atoms in the primitive cell, and ended within 0.03 Å of the higher symmetry of space group R-3m."]}, "run_times": {"this_property": ["r²SCAN+rVV10 finite-difference Γ-point phonons with their ground state (12 atoms, 72 k-points): 1.7 min on 16 vCPUs (AMD EPYC).", "r²SCAN DFPT permittivity and Born charges with their ground state (12 atoms, 72 k-points, further k-points of its own for the field's response): 79 s on 16 vCPUs (AMD EPYC).", "Together these used 49 vCPU-minutes."]}}